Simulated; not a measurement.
{"formula": "Ca3BiP", "space_group": "C2/m", "property": "Bader charges", "method": {"name": "r²SCAN+rVV10, with Bader's analysis of the density", "program": "our DFT code", "known_error": "In our tests on over 100 crystals, our DFT code's and VASP's mean charges of an element differed by 0.01 e in the median, and by about 0.3 e at most, in perchlorates, where our DFT code's match a calculation with all the electrons."}, "notes": ["Sites are numbered by element in the order of the structure's list, and are given only where an element's atoms differ by 0.05 e or more.", "A Bader charge is not an oxidation state: in a salt it's usually smaller, and in an alloy it also counts how the atoms share the space.", "Our own script averages the atoms' charges, and gives any maximum of the density on a bond between two like atoms of a non-metal or metalloid to those atoms.", "The values leave out spin–orbit coupling.", "The remaining notes are on the crystal's structure and ground state.", "Without spin–orbit coupling, the gap in r²SCAN+rVV10 of a compound of Pb, Bi or Po can be far wider than the real one, as it is in PbTe and Bi₂Te₃.", "With spin–orbit coupling a gap in r²SCAN+rVV10 is usually too narrow, so it needn't be nearer the real one than the gap without."], "caution": "The crystal's structure or ground state is in some doubt; see the notes after the results.", "structure": {"cell": {"a": 15.826, "b": 4.755, "c": 8.274, "beta": 112.78}, "sites": [["Ca", "2a", 0, 0, 0], ["Ca", "2c", 0, 0, 0.5], ["Ca", "4i", 0.2547, 0, 0.3189], ["Ca", "4i", 0.3545, 0, 0.0393], ["Bi", "4i", 0.4083, 0, 0.7053], ["P", "4i", 0.1634, 0, 0.8131]], "relaxed_in": "r²SCAN+rVV10", "starting_structure": "a calculated one from the Alexandria database"}, "values": {"mean_charges_e": {"Ca": 1.38, "Bi": -2.05, "P": -2.08}, "charges_of_unlike_sites_e": {"Ca1": 1.34, "Ca2": 1.47, "Ca3": 1.4, "Ca4": 1.33}, "mean_basin_volumes_Å3": {"Ca": 15.5, "Bi": 56.9, "P": 40.0}}, "ground_state": {"method": "r²SCAN+rVV10", "program": "our DFT code", "energy_above_hull_meV_per_atom": 58, "magnetic_order": "none"}, "notes_on_the_results": {"notes": ["The remaining notes are on the crystal's structure and ground state.", "The crystal lies 58 meV per atom above another structure of this formula, one from OQMD in space group Pnma."]}, "run_times": {"this_property": ["Our DFT code, r²SCAN+rVV10 single point with Bader charges (10 atoms, 160 k-points): 12 s on 16 vCPUs (Intel Xeon)."]}}